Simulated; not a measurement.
{"formula": "Ba3SrO4", "space_group": "Cmmm", "property": "point defect", "of": {"defect": "interstitial Sr"}, "method": {"name": "r²SCAN supercell at one k-point, searched from several starting structures in PBEsol, relaxed in VASP, given its energies by single points in our DFT code, corrected for its size, and set against HSE06's band edges", "program": "VASP 6.6.1 for the supercells' structures, with our DFT code for their energies, our DFT code for the band edges and the permittivity, and pydefect 0.10.1 for the correction", "known_error": "This sort of defect wasn't checked systematically, but donors' levels deeper than 0.1 eV were 0.4 eV from measured ones on average, and anion vacancies' 0.6 eV; formation energies were 0.5 eV off for Schottky and Frenkel pairs, nearly all in halides, and a like calculation of neutral oxygen vacancies was 0.8 eV off. All those tests but the oxygen vacancies' had VASP's energies for the supercells, and not our DFT code's. The cells weren't relaxed again in our DFT code, which would usually change the energies only slightly."}, "notes": ["Charges from +2 to 0 were calculated, in a supercell of 48 atoms whose images lie 10.2 Å apart. There, at one mean-value k-point, away from Γ, VASP relaxed six defect structures with PBEsol, and then, with r²SCAN, the best at each charge that the defect held. A relaxation stops, often at its first step in the second functional, once it is predicted to gain under 4 meV more in the first or 8 meV in the second, and that gain is counted. One that runs out of steps may have up to 50 meV left. The size correction (after Kumagai and Oba) uses a static permittivity of 49 to 64 by axis.", "Only its likeliest places were calculated, so a lower one may have been missed. Only the nearest neighbours are listed, so longer bonds may be left out. HSE06 often makes so wide a gap too narrow, by a few tenths of an eV or, in the widest, by over 2 eV, so levels may lie further from one edge or both than is given, and one just inside the true gap may be missed. The edges' error also passes into the formation energies of charged states, and of those with a shallow or localised carrier.", "The remaining notes are on the crystal's structure and ground state.", "The gap in r²SCAN is typically 20 to 30% too narrow, by our tests."], "caution": "Some of these results are doubtful; see the notes after them.", "values": {"host_band_gap_eV": 3.4, "stable_charges": [2, 1, 0], "further_charges_may_be_stable": true, "transition_levels": [{"charges": "+2/+1", "above_valence_band_eV": 3.39, "below_conduction_band_eV": 0.01, "kind": "shallow donor"}, {"charges": "+1/0", "above_valence_band_eV": 3.4, "below_conduction_band_eV": 0.0, "kind": "shallow donor"}], "formation_energy_with_fermi_level_at_valence_band_top_eV": {"+2": -2.56, "+1": 0.83, "0": 4.23}, "formation_energy_with_fermi_level_in_mid_gap_eV": 0.84, "growth_for_these_energies": {"favours_the_defect": "most", "chemical_potentials_from_elements_at_0_K_eV": {"Sr": -0.49}, "in_equilibrium_with": ["the phases into which the crystal would decompose, in its place", "solid BaO from the Materials Project", "solid SrO from the Materials Project", "solid Ba₂O from our own calculations"]}, "opposite_growth": {"chemical_potentials_from_elements_at_0_K_eV": {"Sr": -4.85}, "in_equilibrium_with": ["the phases into which the crystal would decompose, in its place", "O₂ gas at 1000 K and 1 bar", "solid SrO from the Materials Project"], "adds_to_formation_energy_eV": 4.36}}, "structure": {"cell": {"a": 7.719, "b": 10.903, "c": 3.853}, "sites": [["Ba", "2a", 0, 0, 0], ["Ba", "4f", 0.25, 0.25, 0.5], ["Sr", "2b", 0.5, 0, 0], ["O", "4h", 0.2595, 0, 0.5], ["O", "4i", 0, 0.2559, 0]], "relaxed_in": "r²SCAN", "starting_structure": "a calculated one from the Alexandria database"}, "ground_state": {"method": "r²SCAN", "program": "our DFT code", "energy_above_hull_meV_per_atom": 24, "magnetic_order": "none"}, "notes_on_the_results": {"notes": ["Aligned by the mean electrostatic potential, HSE06's valence-band top lies 0.73 eV below r²SCAN's, and its conduction-band bottom 0.31 eV above r²SCAN's, whose gap is 2.36 eV with the supercell's settings. Unless it is said below, a deep level stays put while those edges move, so its depth changes by that edge's shift.", "The formation energies and levels are from single points in our DFT code with r²SCAN, at the same k-point, on the structures that VASP relaxed: the perfect cell's and the defect's at a charge of +2. The elements' energies are our DFT code's too, as the chemical potentials are. The structures, the spins, the orbitals that decide which states count and the band masses are VASP's. So are r²SCAN's own gap and band edges above.", "The level (+2/+1) is shallow: no deeper state of its electron was found by a search that began in PBEsol, and a hydrogen-like model with a calculated band mass of 0.5 free-electron masses binds it by under 0.01 eV. The level (+1/0) is shallow: no deeper state of its electron was found by a search that began in PBEsol, and a hydrogen-like model with a calculated band mass of 0.5 free-electron masses binds it by under 0.01 eV.", "At a charge of +2, it has 4 O at 2.31 Å.", "These energies put the crystal 24 meV per atom above its competing phases of other formulas, which is within the functional's error, so it is taken as level with them, which narrows the chemical potentials' range or fixes them. From its element at 0 K, whatever else that would form, it costs 0.49 eV less.", "No run was made at a negative charge, since the search stops where PBEsol shows no level of the defect's own for more electrons, so such a state isn't ruled out.", "O₂ is taken as no richer than at 1000 K and 1 bar, and all else is at 0 K. With the Fermi level less than 1.28 eV above the valence-band top its energy is below zero, so it would form until it had pushed the Fermi level back."]}, "run_times": {"this_property": ["Our DFT code, r²SCAN single point (8 atoms, 54 k-points): 5 s on 4 vCPUs (AMD EPYC).", "Our DFT code, HSE06 single point with band energies (8 atoms, 54 k-points, bands at 1 k-point): 27 s on 16 vCPUs (AMD EPYC).", "Our DFT code, r²SCAN single point with band energies (8 atoms, 128 k-points, bands at 4 k-points): 7 s on 4 vCPUs (AMD EPYC).", "Our DFT code, r²SCAN DFPT Γ-point phonons, permittivity and Born charges with their ground state (8 atoms, 96 k-points, further k-points of its own for the field's response): 20 s on 16 vCPUs (AMD EPYC).", "pydefect, finite-size charge corrections, 5 runs: 2 s each on 4 vCPUs (AMD EPYC), summing to 10 s.", "Our DFT code, r²SCAN single point, 2 runs (1 k-point): 28 s (48 atoms) and 40 s (49 atoms, charged cell) on 4 vCPUs (Intel Xeon).", "Its runs, timed or not, include those on the perfect crystal, and any on an element, but not those behind its hull of competing phases."]}}